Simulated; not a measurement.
{"formula": "CdCrPuO6", "space_group": "P-31c", "property": "band gap", "method": {"name": "HSE06, without phonons or spin–orbit coupling", "program": "dft", "known_error": "We have no test on such magnets, and in our tests on four magnetic dioxides of actinides HSE06 missed the measured gap by 0.3 eV on average."}, "notes": ["HSE06 can hold up moments and open a false gap in a compound that is really a metal, as many with one d electron or a mixed valence are.", "Spin–orbit coupling, which is left out, splits a partly filled f shell, and may change this gap markedly.", "The remaining notes are on the crystal's structure and ground state.", "A partly filled 5f shell has several states in r²SCAN, and a calculation can end in one that is up to 0.1 eV per atom above the lowest, with another gap and another ranking of the magnetic orders.", "r²SCAN puts the filled 5f levels of plutonium too high and the empty ones too low, so the real gap may be much wider than r²SCAN's, as it was by 1.5 to 2 eV in our tests of three dioxides.", "r²SCAN can choose the wrong magnetic order, or give one to a crystal that really has none."], "caution": "The crystal's structure or ground state is in some doubt; see the notes after the results.", "structure": {"cell": {"a": 5.226, "c": 9.595}, "sites": [["Cd", "2b", 0, 0, 0], ["Cr", "2c", "1/3", "2/3", 0.25], ["Pu", "2d", "2/3", "1/3", 0.25], ["O", "12i", 0.0107, 0.364, 0.1396]], "relaxed_in": "r²SCAN", "starting_structure": "a calculated one from the Alexandria database"}, "values": {"band_gap_eV": 1.63, "gap_type": "direct", "valence_top_at": "Γ", "conduction_bottom_at": "Γ", "least_direct_gap_eV": 1.63, "band_gap_with_spin_orbit_eV": null}, "ground_state": {"method": "r²SCAN", "program": "dft", "energy_above_hull_meV_per_atom": 192, "band_gap_eV": 0.37, "band_gap_with_spin_orbit_eV": 0.28, "magnetic_order": "ferromagnetic"}, "notes_on_the_results": {"notes": ["Both edges belong to the majority spin.", "HSE06 with spin–orbit coupling isn't set up here for magnets. The change that the coupling makes in r²SCAN would leave a gap of 1.54 eV, but what it does to this partly filled shell there needn't hold in HSE06.", "The remaining notes are on the crystal's structure and ground state.", "The ground state's moments on plutonium are the spins alone, without the orbital moments that spin–orbit coupling brings. The real moments on plutonium, and their order, may be quite different, or they may vanish."]}, "run_times": {"this_property": ["HSE06 single point with band energies, 2 runs (18 atoms, 48 k-points, bands at 4 k-points, spin-polarised): 3.7 to 6.0 min each on 16 vCPUs (Intel Xeon).", "PBEsol+U single point, 2 runs (18 atoms, 12 k-points, spin-polarised): 13 to 17 s each on 4 vCPUs (Intel Xeon).", "PBEsol+U search for the lowest filling of the orbitals (18 atoms, 12 k-points, spin-polarised, light settings): 3.6 min on 4 vCPUs (Intel Xeon).", "Together these used 2.9 vCPU-hours."]}}